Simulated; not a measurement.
{"formula": "MgFeIr6", "space_group": "P4/mmm", "property": "orbital make-up of the electronic states", "method": {"name": "r²SCAN, with Löwdin's projections of the states", "program": "our DFT code", "known_error": "In our tests on 61 crystals, our DFT code and VASP agreed within 0.05 eV on a centre and 1 point on a share nine times in ten, but another choice of orbitals often changes a share by 10 to 60% of itself, and typically moves a centre by 0.1 eV, or by 0.3 for an early metal's d and 0.7 for a metal's p."}, "notes": ["Our DFT code projects the states on free atoms' orbitals, made orthogonal by Löwdin's method, and our own script averages over energy, so counts and shares are approximate.", "A shell's centre is the mean energy of the middle 80% of its filled states, over all its element's atoms, and its marks are the means around their 10% and 90% points. Its count includes its share of the bonds, so a formally empty shell has one too.", "Energies are from the Fermi level, and states are counted down to −12 eV. A shell may have gaps between its marks, so its centre is a mean and needn't be a level. Weight in a distant band can pull a mark far out, and the centre too.", "Densities of states are of both spins, and are converged to about 5%, except beside narrow peaks and in dips. Those at the Fermi level are averaged over about 0.1 eV, so beside a steep edge they take in its tail.", "The rest of the states lies in shells that aren't named, such as most elements' outer s, or in no orbital, as between the atoms. Most metals' empty p shells aren't projected on, so their neighbours' counts and shares take in part of that weight.", "These states are calculated without spin–orbit coupling, which would split Ir 5d.", "The remaining notes are on the crystal's structure and ground state.", "r²SCAN puts the magnetic metals Cr, Fe and Co too low in energy beside many of their compounds, so one that has been made can seem unstable, most of all where that element is among its competing phases.", "r²SCAN can give a metal moments that are too large, or that the real one lacks, and can choose the wrong order."], "structure": {"cell": {"a": 3.835, "c": 7.681}, "sites": [["Mg", "1a", 0, 0, 0], ["Fe", "1b", 0, 0, 0.5], ["Ir", "1c", 0.5, 0.5, 0], ["Ir", "1d", 0.5, 0.5, 0.5], ["Ir", "4i", 0, 0.5, 0.2571]], "relaxed_in": "r²SCAN", "starting_structure": "a calculated one from the Alexandria database"}, "values": {"filled_shells": {"Fe 3d": {"electrons_per_atom": 6.5, "centre_eV": -3.55, "lower_mark_eV": -5.9, "upper_mark_eV": -1.0}, "Ir 5d": {"electrons_per_atom": 8.0, "centre_eV": -3.24, "lower_mark_eV": -6.0, "upper_mark_eV": -0.6}}, "states_at_the_fermi_level_per_eV_per_atom": 0.83, "mean_states_per_eV_per_atom_in_ranges_from_the_fermi_level": {"−1.5 to 0 eV": 1.19, "−0.3 to 0 eV": 0.97, "0 to 0.3 eV": 0.79, "0 to 1.5 eV": 0.72}, "shares_at_the_fermi_level_percent": {"Ir 5d": 80, "Fe 3d": 8, "the rest": 12}, "states_at_the_fermi_level_per_eV_per_atom_of_its_element": {"Fe 3d": 0.52, "Ir 5d": 0.89}}, "ground_state": {"method": "r²SCAN", "program": "our DFT code", "energy_above_hull_meV_per_atom": 82, "magnetic_order": "antiferromagnetic"}, "notes_on_the_results": {"notes": ["Within 1.5 eV of the Fermi level the density of states, per eV and atom and averaged over about 0.1 eV, is highest (1.39) at −1.00 eV. Within 1.5 eV of the Fermi level it is lowest (0.48) at +0.95 eV."]}, "run_times": {"this_property": ["Our DFT code, r²SCAN single point with density of states (16 atoms, 225 k-points, 1,700-point k-mesh for the density of states, spin-polarised): 89 s on 16 vCPUs (Intel Xeon)."]}}